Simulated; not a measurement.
{"formula": "CH3N5OZn", "space_group": "Pbcm", "property": "spin–orbit splittings at the band edges", "method": {"name": "r²SCAN with spin–orbit coupling", "program": "dft", "known_error": "In our tests on 11 semiconductors with no atom heavier than tellurium, r²SCAN's split-off energies were typically 5% under the measured ones (in Carrier and Wei, arXiv:cond-mat/0403409), while its gaps are usually too narrow, and its spin splittings have had only one test against measurement (Sakano et al., arXiv:1205.3005)."}, "notes": ["The bands, and so the gap, were made self-consistent with spin–orbit coupling, with no atom moved.", "The crystal has an inversion, which with time reversal keeps every level twofold, so no band's spins are split.", "Coordinates of k are in the reciprocal axes of the conventional cell.", "The remaining notes are on the crystal's structure and ground state.", "The gap in r²SCAN+rVV10 is typically 20 to 30% too narrow, by our tests."], "values": {"r²SCAN_gap_without_the_coupling_eV": 3.82, "r²SCAN_gap_with_the_coupling_eV": 3.82, "valence_top_at": "zone-boundary point k = (0.5, 0, 0)", "conduction_bottom_at": "zone-boundary point k = (0.5, 0, 0)", "valence_spin_splitting_meV": 0, "valence_spin_splitting_coefficient_α_eV_Å": 0, "conduction_spin_splitting_meV": 0, "conduction_spin_splitting_coefficient_α_eV_Å": 0}, "structure": {"cell": {"a": 6.252, "b": 10.347, "c": 6.512}, "sites": [["Zn", "4d", 0.25, 0.2135, 0.25], ["C", "4d", 0.0489, 0.4753, 0.25], ["O", "4c", 0.4008, 0.25, 0], ["N", "4d", 0.0192, 0.3467, 0.25], ["N", "4d", 0.1441, 0.0333, 0.25], ["N", "4d", 0.1959, 0.828, 0.25], ["N", "4d", 0.2372, 0.5357, 0.25], ["N", "4d", 0.2912, 0.9378, 0.25], ["H", "4c", 0.5545, 0.25, 0], ["H", "4d", 0.2415, 0.6337, 0.25], ["H", "4d", 0.3769, 0.4854, 0.25]], "relaxed_in": "r²SCAN+rVV10", "starting_structure": "a measured one from the Crystallography Open Database"}, "ground_state": {"method": "r²SCAN+rVV10", "program": "dft", "energy_above_hull_meV_per_atom": 152, "magnetic_order": "none"}, "notes_on_the_results": {"notes": ["Without the coupling, neither edge is a threefold level that lies clear of the other bands, so no split-off energy is given."]}, "run_times": {"this_property": ["r²SCAN single point (44 atoms, 24 k-points): 15 s on 4 vCPUs (AMD EPYC).", "r²SCAN single point (44 atoms, 90 k-points): 13 s on 16 vCPUs (AMD EPYC).", "r²SCAN single point with band energies, 3 runs (44 atoms, 24 k-points): from 9 s (bands at 19 k-points) to 14 s (bands at 57 k-points) on 16 vCPUs (AMD EPYC), summing to 33 s.", "r²SCAN+SOC single point with band energies (44 atoms, 24 k-points, with a search for the band edges over many further k-points): 27 s on 16 vCPUs (AMD EPYC).", "Together these used 20 vCPU-minutes."]}}